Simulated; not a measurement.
{"formula": "CsNiPdF5", "space_group": "Imma", "property": "band gap", "method": {"name": "HSE06, without phonons or spin–orbit coupling", "program": "dft", "known_error": "In our tests on 44 magnetic insulators of 3d metals, HSE06 missed the measured gap, mostly an edge of absorption, by 0.7 eV on average, and was usually too wide."}, "notes": ["Excitations within a partly filled d shell can absorb light far below this gap.", "Coordinates of k are in the reciprocal axes of the conventional cell.", "The remaining notes are on the crystal's structure and ground state.", "r²SCAN+U can choose the wrong magnetic order, or give one to a crystal that really has none."], "values": {"band_gap_eV": 2.95, "gap_type": "indirect, but nearly direct", "valence_top_at": "Γ", "conduction_bottom_at": "zone-boundary point k = (0, 0, 1)", "least_direct_gap_eV": 2.98, "least_direct_gap_at": "Γ", "sizes_of_the_largest_moments_within_atomic_spheres_μB": {"Ni": 1.76}}, "structure": {"cell": {"a": 6.464, "b": 7.544, "c": 10.553}, "sites": [["Cs", "4e", 0, 0.25, 0.6179], ["Ni", "4a", 0, 0, 0], ["Pd", "4c", 0.25, 0.25, 0.25], ["F", "4e", 0, 0.25, 0.9308], ["F", "16j", 0.2291, 0.0638, 0.1196]], "relaxed_in": "r²SCAN+U (U = 2.4 eV on Ni)", "starting_structure": "a calculated one from the Materials Project"}, "ground_state": {"method": "r²SCAN+U", "program": "dft", "energy_above_hull_meV_per_atom": 0, "band_gap_eV": 1.13, "magnetic_order": "antiferromagnetic"}, "run_times": {"this_property": ["HSE06 single point with band energies (16 atoms, 36 k-points, bands at 3 k-points, spin-polarised): 66 s on 16 vCPUs (AMD EPYC)."]}}